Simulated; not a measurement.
{"formula": "Fe2(SeO4)3", "space_group": "R-3", "property": "Bader charges", "method": {"name": "r²SCAN+U (U = 2.5 eV on Fe), with Bader's analysis of the density", "program": "our DFT code", "known_error": "In our tests on over 100 crystals, our DFT code's and VASP's mean charges of an element differed by 0.01 e in the median, and by about 0.3 e at most, in perchlorates, where our DFT code's match a calculation with all the electrons."}, "notes": ["A Bader charge is not an oxidation state: in a salt it's usually smaller, and in an alloy it also counts how the atoms share the space.", "Our own script averages the atoms' charges, and gives any maximum of the density on a bond between two like atoms of a non-metal or metalloid to those atoms.", "The remaining notes are on the crystal's structure and ground state.", "In our tests on oxides, the gap in r²SCAN with a U missed measured ones by 0.5 eV on average, and was about as often too wide as too narrow.", "r²SCAN+U can choose the wrong magnetic order, or give one to a crystal that really has none."], "structure": {"cell": {"a": 8.526, "c": 23.195}, "sites": [["Fe", "6c", 0, 0, 0.1434], ["Fe", "6c", 0, 0, 0.35], ["Se", "18f", 0.0033, 0.2891, 0.7488], ["O", "18f", 0.0138, 0.8092, 0.1888], ["O", "18f", 0.0421, 0.2004, 0.0884], ["O", "18f", 0.0941, 0.2244, 0.3977], ["O", "18f", 0.0976, 0.2209, 0.7003]], "relaxed_in": "r²SCAN+U (U = 2.5 eV on Fe)", "starting_structure": "a guess, made by putting other elements into another crystal's structure, and relaxing or resizing it with learned potentials"}, "values": {"mean_charges_e": {"Fe": 2.07, "Se": 3.05, "O": -1.11}, "mean_basin_volumes_Å3": {"Fe": 7.5, "Se": 8.1, "O": 16.0}}, "ground_state": {"method": "r²SCAN+U", "program": "our DFT code", "energy_above_hull_meV_per_atom": 0, "magnetic_order": "ferrimagnetic"}, "notes_on_the_results": {"notes": ["The basins leave out 5% of the cell, where the density is under 0.001 electrons per bohr³.", "The remaining notes are on the crystal's structure and ground state.", "Its opposed Fe moments are equal, as in an antiferromagnet, and it counts as ferrimagnetic only because no symmetry relates their sites."]}, "run_times": {"this_property": ["Our DFT code, r²SCAN+U single point with Bader charges (34 atoms, 98 k-points, spin-polarised): 45 s on 16 vCPUs (AMD EPYC)."]}}